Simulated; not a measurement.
{"material": "amorphous SiO₂/largely crystalline HfO₂ with an oxide layer of 75% Be and 25% Ta", "family": "dipole layers between amorphous silica and largely crystalline hafnia", "design": {"dopant": "Be", "codopant": "Ta", "share": 25}, "added_cations_1e14_per_cm2": {"Be": 5.44, "Ta": 1.81}, "method": "Learned potentials made this structure. NEP89 quenched the two films, and PET-MAD relaxed them, and then, with every mass set to 25 u, melted the middle of the stack at 5000 K, held it at 3200 K for 4.5 ps, cooled it to 1400 K in 9 ps and then to 100 K, and relaxed it. r²SCAN at 500 eV (PAW, Γ point, dipole correction) then relaxed it for up to 12 steps, towards 0.12 eV/Å. Atoms tagged 0 stayed where the potentials put them, and those tagged 2 moved as one body. The undoped stacks' and crystalline oxides' values were calculated beforehand in the DFT code, with the same PAW files. A threshold shift is the vacuum step of a blank, which is the same stack with a layer of HfO₂, less this stack's.", "check_against_measurements": "This method missed its check: for six elements, differences between mean shifts were 0.32 V off, where 0.25 was allowed and predicting no change gives 0.44. That supports a large change's direction, and not its size. The other quantities are unchecked. No measured shift was compared for Be.", "limits": "There is no silicon channel, gate metal or fixed charge, and the layer was put at the interface by hand. The potentials have no explicit long-range electrostatics. PET-MAD's energies favour large dipoles more than r²SCAN's do, so it probably exaggerates differences between layers. The slab's free faces can set its gap. The melt's height is fixed by an assumed volume for each oxide, which the added thickness mostly repeats.", "note": "This is one small glass. Its step scatters from glass to glass by 0.6 to 1.2 V, depending on the layer, so only the mean of many is a prediction. A state's shares are as the DFT code divides it among the atoms, and another division would give other shares.", "zero_of_the_shifts": "The blank only adds HfO₂ to HfO₂, which should shift nothing, yet its vacuum step lies 0.26 ± 0.05 V from that of the stack with no layer, for an unknown cause. So the zero of these shifts is unsure by about that much, and those from the blank were mostly more negative than the measured ones.", "threshold_shift_of_all_cells_V": {"mean": 0.172, "standard_error": 0.075, "cells": 128, "mean_from_the_stack_with_no_layer": 0.437}, "r2SCAN": {"vacuum_step_hafnia_less_silica_eV": -2.084, "slab_gap_eV": 3.946, "highest_filled_state_shares": {"O": 0.94, "Si": 0.03, "Hf": 0.0, "Be": 0.02, "Ta": 0.0}, "lowest_empty_state_shares": {"O": 0.37, "Si": 0.0, "Hf": 0.22, "Be": 0.0, "Ta": 0.4}, "threshold_shift_V": 0.407, "largest_force_left_eV_per_angstrom": 0.089, "dopants": {"Be": {"effective_coordination_number": 3.07, "oxygen_bond_angstrom": 1.55, "share_of_its_oxygens_on_Si": 0.59, "share_of_its_oxygens_on_Hf": 0.59}, "Ta": {"effective_coordination_number": 6.1, "oxygen_bond_angstrom": 2.014, "share_of_its_oxygens_on_Si": 0.18, "share_of_its_oxygens_on_Hf": 0.91}}, "Si_O_Si_bridges": 41, "oxygens_on_one_Si": 14, "O_O_bonds": 0}, "structure_from_the_learned_potentials": {"cell_angstrom": [10.5, 10.5, 28.0], "elements": "O O O O Si O O Si Si Si O O Si O O O O Si Si O O O O O Si Si O Si O O O O O Si Si Si O Si Si Si Si O O O O O O Si O O O O O O O O O O Si Si Si O O Si O O Si O O O Si O O O Hf O O Hf O O O Hf O O Hf O Hf Hf O O O O Hf Hf Hf O O O Hf Hf O O O O O O O Hf Hf Hf Hf O O Hf Hf O O O O Hf O O Hf Hf O Hf O Hf O O O Hf O O O O O O Hf O O O O O O Be Ta Be O O O O Ta Be O O O O Be O Be O Be", "tags": "0100101111100111011011101001101010000000011100100110101000010000011011102121121212222122211211122112222222111111122211111211211212121212222212111111111111111111111", "positions_angstrom": [[6.782, 2.084, 7.382], [7.443, 8.731, 13.265], [2.41, 1.189, 8.179], [6.141, 0.869, 5.142], [0.337, 6.514, 12.098], [6.708, 7.78, 6.411], [5.632, 7.474, 11.615], [0.022, 0.925, 11.511], [10.105, 5.356, 9.636], [6.883, 2.119, 15.707], [4.828, 2.005, 11.866], [4.824, 8.987, 5.263], [7.979, 6.825, 6.829], [9.417, 0.441, 15.523], [4.214, 6.021, 10.127], [0.36, 6.551, 10.463], [10.348, 5.186, 8.064], [2.491, 0.299, 9.594], [7.83, 7.138, 9.53], [9.706, 1.882, 7.785], [1.469, 0.713, 10.782], [0.579, 7.072, 17.237], [8.53, 5.716, 9.958], [5.014, 4.557, 7.579], [5.243, 0.754, 10.966], [10.426, 5.354, 6.449], [1.465, 5.712, 5.997], [0.927, 3.677, 11.696], [2.174, 9.28, 9.17], [2.702, 5.34, 8.275], [0.201, 3.985, 10.266], [10.083, 3.88, 5.892], [2.492, 3.295, 11.68], [9.359, 0.531, 8.619], [7.016, 2.098, 5.769], [4.957, 0.007, 5.871], [5.346, 5.989, 5.321], [6.513, 0.741, 8.239], [1.21, 9.049, 7.903], [5.143, 7.518, 5.93], [9.977, 2.309, 6.238], [6.303, 7.022, 9.105], [10.161, 10.465, 12.808], [0.094, 2.384, 12.219], [9.336, 6.486, 5.953], [7.905, 10.429, 8.258], [3.94, 0.143, 10.269], [2.366, 6.455, 7.148], [0.948, 1.643, 5.903], [7.908, 8.342, 10.665], [6.224, 1.145, 9.76], [7.331, 5.355, 7.018], [9.314, 6.69, 12.68], [8.602, 1.874, 5.429], [4.19, 3.519, 9.766], [1.222, 7.476, 7.693], [6.362, 3.542, 5.369], [3.753, 7.246, 6.794], [2.174, 0.802, 6.583], [6.769, 8.619, 11.776], [5.979, 4.816, 6.299], [10.334, 9.829, 8.178], [5.356, 10.391, 7.468], [4.13, 4.898, 8.896], [1.809, 9.721, 6.555], [1.312, 7.616, 12.677], [4.098, 3.409, 11.412], [3.577, 0.885, 5.763], [9.475, 0.785, 10.251], [4.828, 4.571, 12.193], [10.318, 10.144, 14.423], [8.545, 7.534, 8.149], [7.633, 5.644, 21.031], [9.402, 7.028, 19.199], [2.381, 6.764, 21.328], [0.717, 9.997, 17.622], [3.836, 6.677, 13.262], [9.383, 1.512, 21.329], [9.369, 4.203, 18.883], [7.631, 8.171, 20.839], [9.254, 9.545, 18.951], [4.131, 4.18, 22.428], [4.123, 2.923, 20.845], [5.881, 8.136, 22.791], [2.381, 1.515, 21.329], [6.028, 9.585, 19.238], [5.883, 6.762, 21.323], [4.13, 9.429, 22.426], [2.384, 5.33, 22.858], [0.361, 1.89, 17.186], [0.773, 5.008, 12.603], [0.628, 8.17, 20.842], [5.364, 10.317, 16.369], [2.254, 5.818, 17.554], [4.152, 2.838, 18.636], [5.884, 5.328, 22.851], [0.629, 2.921, 20.847], [3.739, 10.359, 17.959], [2.215, 0.896, 16.902], [5.882, 1.513, 21.328], [9.382, 2.885, 22.799], [2.379, 8.137, 22.797], [5.881, 0.077, 22.854], [2.382, 0.079, 22.855], [4.131, 0.398, 21.035], [7.631, 2.92, 20.843], [9.206, 1.662, 19.131], [8.572, 7.268, 14.33], [7.52, 3.121, 18.69], [0.484, 8.353, 18.741], [4.323, 8.686, 18.851], [5.496, 9.093, 14.689], [3.999, 5.933, 16.543], [0.631, 9.426, 22.426], [7.632, 9.425, 22.424], [9.382, 0.075, 22.856], [5.521, 4.338, 18.521], [3.604, 0.197, 15.501], [7.556, 9.967, 17.278], [9.415, 5.711, 17.479], [1.327, 0.001, 14.923], [7.632, 0.396, 21.037], [5.958, 6.008, 17.441], [4.67, 7.282, 14.973], [9.381, 8.134, 22.794], [0.746, 3.191, 18.686], [2.472, 7.426, 18.965], [7.633, 4.179, 22.424], [3.028, 2.666, 16.973], [9.381, 5.328, 22.853], [5.913, 1.896, 19.257], [0.632, 4.177, 22.43], [2.29, 1.754, 19.205], [5.88, 2.888, 22.796], [5.569, 1.873, 16.674], [0.632, 0.394, 21.036], [0.634, 5.643, 21.037], [2.38, 2.887, 22.801], [9.384, 6.762, 21.324], [4.123, 8.173, 20.842], [5.87, 7.052, 19.19], [4.131, 5.646, 21.036], [2.527, 4.437, 18.938], [0.682, 4.62, 17.162], [5.035, 8.207, 17.006], [6.549, 9.942, 13.917], [9.36, 0.538, 17.465], [4.527, 6.028, 12.002], [8.043, 2.06, 16.955], [2.799, 8.194, 14.858], [6.449, 6.224, 15.254], [6.723, 0.714, 14.842], [7.573, 8.6, 18.737], [2.628, 9.697, 14.859], [6.028, 10.118, 11.893], [8.976, 5.65, 15.438], [7.094, 3.47, 14.929], [9.889, 8.6, 14.746], [7.538, 4.83, 15.491], [7.54, 4.702, 17.217], [5.299, 7.024, 10.15], [7.716, 7.265, 17.37], [2.513, 7.451, 13.503]]}, "structure_after_r2SCAN": {"cell_angstrom": [10.5, 10.5, 28.0], "elements": "O O O O Si O O Si Si Si O O Si O O O O Si Si O O O O O Si Si O Si O O O O O Si Si Si O Si Si Si Si O O O O O O Si O O O O O O O O O O Si Si Si O O Si O O Si O O O Si O O O Hf O O Hf O O O Hf O O Hf O Hf Hf O O O O Hf Hf Hf O O O Hf Hf O O O O O O O Hf Hf Hf Hf O O Hf Hf O O O O Hf O O Hf Hf O Hf O Hf O O O Hf O O O O O O Hf O O O O O O Be Ta Be O O O O Ta Be O O O O Be O Be O Be", "tags": "0100101111100111011011101001101010000000011100100110101000010000011011102121121212222122211211122112222222111111122211111211211212121212222212111111111111111111111", "positions_angstrom": [[6.782, 2.084, 7.382], [7.606, 9.005, 13.134], [2.41, 1.189, 8.179], [6.141, 0.869, 5.142], [0.211, 6.55, 12.032], [6.708, 7.78, 6.411], [5.731, 7.699, 11.648], [0.02, 0.945, 11.445], [10.013, 5.343, 9.611], [6.891, 2.365, 15.371], [4.671, 1.962, 11.849], [4.824, 8.987, 5.263], [7.979, 6.825, 6.829], [9.427, 0.631, 15.23], [4.234, 6.022, 10.191], [0.303, 6.528, 10.402], [10.348, 5.186, 8.064], [2.499, 0.289, 9.576], [7.804, 7.169, 9.514], [9.706, 1.882, 7.785], [1.482, 0.759, 10.741], [0.62, 7.316, 16.91], [8.448, 5.722, 9.936], [5.014, 4.557, 7.579], [5.217, 0.804, 10.908], [10.426, 5.354, 6.449], [1.465, 5.712, 5.997], [0.778, 3.692, 11.683], [2.165, 9.271, 9.176], [2.702, 5.34, 8.275], [0.03, 3.955, 10.265], [10.083, 3.88, 5.892], [2.336, 3.302, 11.594], [9.359, 0.531, 8.619], [7.016, 2.098, 5.769], [4.957, 0.007, 5.871], [5.346, 5.989, 5.321], [6.513, 0.741, 8.239], [1.21, 9.049, 7.903], [5.143, 7.518, 5.93], [9.977, 2.309, 6.238], [6.259, 7.068, 9.154], [10.162, 10.398, 12.638], [0.02, 2.367, 12.23], [9.336, 6.486, 5.953], [7.905, 10.429, 8.258], [3.958, 0.087, 10.237], [2.366, 6.455, 7.148], [0.948, 1.643, 5.903], [7.993, 8.445, 10.547], [6.178, 1.249, 9.718], [7.331, 5.355, 7.018], [9.186, 6.792, 12.558], [8.602, 1.874, 5.429], [4.134, 3.523, 9.768], [1.222, 7.476, 7.693], [6.362, 3.542, 5.369], [3.753, 7.246, 6.794], [2.174, 0.802, 6.583], [6.911, 8.784, 11.68], [5.979, 4.816, 6.299], [10.334, 9.829, 8.178], [5.356, 10.391, 7.468], [4.13, 4.898, 8.896], [1.809, 9.721, 6.555], [1.156, 7.689, 12.578], [3.94, 3.351, 11.398], [3.577, 0.885, 5.763], [9.454, 0.829, 10.221], [4.602, 4.485, 12.266], [10.33, 10.211, 14.249], [8.545, 7.534, 8.149], [7.658, 5.97, 20.663], [9.403, 7.328, 18.84], [2.406, 7.089, 20.96], [0.748, 10.283, 17.323], [3.68, 6.762, 12.961], [9.408, 1.837, 20.961], [9.412, 4.476, 18.54], [7.656, 8.496, 20.471], [9.27, 9.817, 18.587], [4.156, 4.505, 22.06], [4.148, 3.248, 20.476], [5.906, 8.461, 22.422], [2.406, 1.84, 20.961], [6.026, 9.852, 18.868], [5.908, 7.087, 20.954], [4.155, 9.754, 22.057], [2.409, 5.655, 22.489], [0.377, 2.152, 16.835], [0.639, 5.044, 12.562], [0.653, 8.495, 20.473], [5.372, 10.569, 15.99], [2.296, 6.072, 17.177], [4.18, 3.128, 18.255], [5.909, 5.653, 22.483], [0.654, 3.246, 20.478], [3.735, 10.602, 17.571], [2.227, 1.161, 16.525], [5.907, 1.838, 20.959], [9.407, 3.21, 22.431], [2.404, 8.462, 22.429], [5.906, 0.402, 22.486], [2.407, 0.404, 22.487], [4.156, 0.723, 20.667], [7.656, 3.246, 20.475], [9.224, 1.959, 18.789], [8.522, 7.462, 14.217], [7.552, 3.39, 18.332], [0.508, 8.622, 18.381], [4.334, 8.945, 18.46], [5.514, 9.35, 14.331], [4.023, 6.222, 16.125], [0.656, 9.751, 22.058], [7.657, 9.75, 22.056], [9.407, 0.4, 22.488], [5.477, 4.65, 18.123], [3.637, 0.518, 15.106], [7.559, 10.236, 16.94], [9.464, 5.957, 17.153], [1.336, 0.18, 14.664], [7.657, 0.721, 20.669], [5.967, 6.296, 17.043], [4.712, 7.521, 14.512], [9.406, 8.459, 22.426], [0.791, 3.462, 18.309], [2.51, 7.682, 18.611], [7.658, 4.504, 22.056], [3.019, 2.942, 16.618], [9.405, 5.653, 22.485], [5.949, 2.201, 18.898], [0.657, 4.502, 22.062], [2.322, 2.04, 18.848], [5.905, 3.213, 22.427], [5.575, 2.129, 16.334], [0.657, 0.719, 20.668], [0.658, 5.968, 20.669], [2.405, 3.212, 22.433], [9.408, 7.087, 20.956], [4.148, 8.498, 20.473], [5.939, 7.333, 18.806], [4.155, 5.972, 20.668], [2.558, 4.723, 18.576], [0.726, 4.876, 16.806], [5.073, 8.449, 16.626], [6.583, 10.218, 13.57], [9.382, 0.8, 17.144], [4.157, 5.827, 11.836], [8.058, 2.313, 16.615], [2.892, 8.502, 14.46], [6.516, 6.496, 14.889], [6.751, 0.969, 14.515], [7.577, 8.867, 18.353], [2.681, 9.991, 14.5], [6.156, 10.294, 11.817], [9.041, 5.777, 15.16], [7.115, 3.712, 14.593], [9.925, 8.705, 14.699], [7.617, 5.01, 15.194], [7.546, 4.965, 16.9], [5.326, 7.079, 10.282], [7.774, 7.545, 16.948], [2.447, 7.639, 13.242]]}, "run_times": ["melt and quench of 2 cells with the learned potential PET-MAD, 64 runs (163 atoms): 3,108 to 7,064 s each on 4 vCPUs (AMD EPYC).", "r²SCAN relaxation, 128 runs (163 atoms): 104 to 1,560 s each on 16 vCPUs (AMD EPYC, Intel Xeon).", "HSE06 single point, 4 runs (163 atoms): 369 to 661 s each on 16 vCPUs (AMD EPYC, Intel Xeon)."]}